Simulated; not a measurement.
{"formula": "LaInAl3", "space_group": "Imma", "property": "Bader charges", "method": {"name": "r²SCAN, with Bader's analysis of the density", "program": "our DFT code", "known_error": "In our tests on over 100 crystals, our DFT code's and VASP's mean charges of an element differed by 0.01 e in the median, and by about 0.3 e at most, in perchlorates, where our DFT code's match a calculation with all the electrons."}, "notes": ["Sites are numbered by element in the order of the structure's list, and are given only where an element's atoms differ by 0.05 e or more.", "A Bader charge is not an oxidation state: in a salt it's usually smaller, and in an alloy it also counts how the atoms share the space.", "Our own script averages the atoms' charges, and gives any maximum of the density on a bond between two like atoms of a non-metal or metalloid to those atoms.", "Electrons between the atoms, as in an electride, count as an atom's unless the density has a maximum there."], "values": {"mean_charges_e": {"La": 1.21, "In": -0.55, "Al": -0.22}, "charges_of_unlike_sites_e": {"Al1": -0.07, "Al2": -0.29}, "mean_basin_volumes_Å3": {"La": 23.7, "In": 27.5, "Al": 20.0}}, "structure": {"cell": {"a": 4.611, "b": 6.795, "c": 14.184}, "sites": [["La", "4e", 0, 0.25, 0.3789], ["In", "4a", 0, 0, 0], ["Al", "4e", 0, 0.25, 0.6209], ["Al", "8h", 0, 0.0543, 0.7989]], "relaxed_in": "r²SCAN", "starting_structure": "a calculated one, made by putting other elements into a structure from the Materials Project or the Crystallography Open Database and relaxing it with the learned potential PET-OMat"}, "ground_state": {"method": "r²SCAN", "program": "our DFT code", "energy_above_hull_meV_per_atom": 16, "magnetic_order": "none"}, "run_times": {"this_property": ["Our DFT code, r²SCAN single point with Bader charges (10 atoms, 432 k-points): 24 s on 4 vCPUs (AMD EPYC)."]}}